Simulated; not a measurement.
{"formula": "K2InAs2", "space_group": "C2/m", "property": "orbital make-up of the electronic states", "method": {"name": "r²SCAN+rVV10, with Löwdin's projections of the states", "program": "our DFT code", "known_error": "In our tests on 61 crystals, our DFT code and VASP agreed within 0.05 eV on a centre and 1 point on a share nine times in ten, but another choice of orbitals often changes a share by 10 to 60% of itself, and typically moves a centre by 0.1 eV, or by 0.3 for an early metal's d and 0.7 for a metal's p."}, "notes": ["Our DFT code projects the states on free atoms' orbitals, made orthogonal by Löwdin's method, and our own script averages over energy, so counts and shares are approximate.", "A shell's centre is the mean energy of the middle 80% of its filled states, over all its element's atoms, and its marks are the means around their 10% and 90% points. Its count includes its share of the bonds, so a formally empty shell has one too.", "Energies are from the Fermi level, and states are counted down to −17 eV. A shell may have gaps between its marks, so its centre is a mean and needn't be a level. Weight in a distant band can pull a mark far out, and the centre too.", "Densities of states are of both spins, and are converged to about 5%, except beside narrow peaks and in dips. Those at the Fermi level are averaged over about 0.1 eV, so beside a steep edge they take in its tail.", "The empty d shell of K isn't projected on, though those of Ca, Sr and Ba are. So the other atoms' figures take in part of that weight, and can read up to about a fifth higher than they would beside one of those three.", "The rest of the states lies in shells that aren't named, such as most elements' outer s, or in no orbital, as between the atoms. Most metals' empty p shells aren't projected on, so their neighbours' counts and shares take in part of that weight.", "These states are calculated without spin–orbit coupling, which would split In 5p."], "caution": "The crystal's structure or ground state is in some doubt; see the notes after the results.", "structure": {"cell": {"a": 13.557, "b": 4.594, "c": 10.927, "beta": 119.76}, "sites": [["K", "4i", 0.0159, 0, 0.1686], ["K", "4i", 0.1673, 0, 0.5855], ["In", "4i", 0.303, 0, 0.1478], ["As", "4i", 0.3299, 0, 0.9181], ["As", "4i", 0.4933, 0, 0.612]], "relaxed_in": "r²SCAN+rVV10", "starting_structure": "a calculated one from the Alexandria database"}, "values": {"filled_shells": {"K 3p": {"electrons_per_atom": 6.0, "centre_eV": -15.11, "lower_mark_eV": -15.3, "upper_mark_eV": -14.9}, "In 5s": {"electrons_per_atom": 1.1, "centre_eV": -6.27, "lower_mark_eV": -11.2, "upper_mark_eV": -4.2}, "In 5p": {"electrons_per_atom": 1.8, "centre_eV": null, "lower_mark_eV": null, "upper_mark_eV": -1.8}, "As 4s": {"electrons_per_atom": 1.7, "centre_eV": -10.64, "lower_mark_eV": -12.0, "upper_mark_eV": -7.0}, "As 4p": {"electrons_per_atom": 4.0, "centre_eV": -2.49, "lower_mark_eV": -5.4, "upper_mark_eV": -0.9}}, "states_at_the_fermi_level_per_eV_per_atom": 0.17, "mean_states_per_eV_per_atom_in_ranges_from_the_fermi_level": {"−1.5 to 0 eV": 0.25, "−0.3 to 0 eV": 0.2, "0 to 0.3 eV": 0.12, "0 to 1.5 eV": 0.31}, "shares_at_the_fermi_level_percent": {"As 4p": 77, "In 5p": 7, "In 5s": 4, "As 4s": 3, "the rest": 9}, "states_at_the_fermi_level_per_eV_per_atom_of_its_element": {"In 5s": 0.032, "In 5p": 0.063, "As 4s": 0.014, "As 4p": 0.33}}, "ground_state": {"method": "r²SCAN+rVV10", "program": "our DFT code", "energy_above_hull_meV_per_atom": 58, "magnetic_order": "none"}, "notes_on_the_results": {"notes": ["Part of In 5p lies far down, among the s bands, which pull its lower mark down to −11.4 eV, and can pull its centre too, which comes out at −4.70 eV, so neither is given as a value.", "Within 1.5 eV of the Fermi level the density of states, per eV and atom and averaged over about 0.1 eV, is highest (0.60) at +1.35 eV. Within 1.5 eV of the Fermi level it is lowest (0.12) at +0.10 eV.", "The remaining notes are on the crystal's structure and ground state.", "The ground state's bands, in r²SCAN+rVV10, touch or overlap only slightly, and that functional can close a real gap."]}, "run_times": {"this_property": ["Our DFT code, r²SCAN+rVV10 single point with density of states (10 atoms, 9×9×9 k-mesh, 16×16×16 k-mesh for the density of states): 2.9 min on 16 vCPUs (Intel Xeon)."]}}